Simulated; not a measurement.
{"formula": "MgPd7As2Te2", "space_group": "I4/mmm", "property": "Bader charges", "method": {"name": "r²SCAN, with Bader's analysis of the density", "program": "our DFT code", "known_error": "In our tests on over 100 crystals, our DFT code's and VASP's mean charges of an element differed by 0.01 e in the median, and by about 0.3 e at most, in perchlorates, where our DFT code's match a calculation with all the electrons."}, "notes": ["Sites are numbered by element in the order of the structure's list, and are given only where an element's atoms differ by 0.05 e or more.", "A Bader charge is not an oxidation state: in a salt it's usually smaller, and in an alloy it also counts how the atoms share the space.", "Our own script averages the atoms' charges, and gives any maximum of the density on a bond between two like atoms of a non-metal or metalloid to those atoms.", "Electrons between the atoms, as in an electride, count as an atom's unless the density has a maximum there.", "The values leave out spin–orbit coupling."], "values": {"mean_charges_e": {"Mg": 1.62, "Pd": -0.31, "As": 0.18, "Te": 0.11}, "charges_of_unlike_sites_e": {"Pd1": -0.65, "Pd2": -0.12, "Pd3": -0.33}, "mean_basin_volumes_Å3": {"Mg": 5.5, "Pd": 18.7, "As": 19.4, "Te": 26.8}}, "structure": {"cell": {"a": 3.946, "c": 29.353}, "sites": [["Mg", "2a", 0, 0, 0], ["Pd", "2b", 0, 0, 0.5], ["Pd", "4e", 0, 0, 0.2997], ["Pd", "8g", 0, 0.5, 0.0685], ["As", "4e", 0, 0, 0.3828], ["Te", "4e", 0, 0, 0.2076]], "relaxed_in": "r²SCAN", "starting_structure": "a calculated one from the Alexandria database"}, "ground_state": {"method": "r²SCAN", "program": "our DFT code", "energy_above_hull_meV_per_atom": 74, "magnetic_order": "none"}, "run_times": {"this_property": ["Our DFT code, r²SCAN single point with Bader charges (12 atoms, 400 k-points): 21 s on 4 vCPUs (AMD EPYC)."]}}